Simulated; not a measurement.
{"formula": "Ge(NH3)2F4", "space_group": "P2_1/c", "property": "relaxed structure and formation energy", "method": {"name": "r²SCAN+rVV10", "program": "dft", "known_error": "On molecular and organic crystals with hydrogen in our tests, none with a Hubbard U, it put 14 formation energies 0.1 eV per atom below their measured enthalpies, and made volumes 5% too small, on average. Its competing phases and elements may have used any of our builds. Put on one zero, their energies agreed within 0.13 meV per atom in nine of ten, but about one magnetic run in fifty ended in another state."}, "notes": ["A learned potential took the relaxation's first steps, and DFT finished it. No distortion of lower symmetry was looked for, except any that an order of spins or orbitals brings, so the crystal may be unstable against one.", "The hull is built from a list of measured and predicted phases of these elements, in the same method. Most of those were relaxed by a learned potential and then loosely by DFT, which in a few left the potential's cell as it was.", "The formation energy leaves out zero-point energy, which matters with so much hydrogen, and in our tests those of compounds rich in N–H bonds lay 0.06 to 0.19 eV per atom below their measured enthalpies.", "The cohesive energy is relative to free atoms, and not to free molecules.", "A label such as H1 counts that element's sites, in the structure's order.", "Our list of phases has no other structure of this formula, so none was compared.", "In a crystal of molecules, the gap in r²SCAN+rVV10 was typically 35 to 45% narrower than by G₀W₀ in our tests."], "structure": {"cell": {"a": 5.044, "b": 7.233, "c": 6.466, "beta": 98.59}, "sites": [["Ge", "2a", 0, 0, 0], ["N", "4e", 0.2485, 0.0412, 0.2586], ["H", "4e", 0.2056, 0.5534, 0.8666], ["H", "4e", 0.232, 0.1727, 0.3134], ["H", "4e", 0.4403, 0.0194, 0.2294], ["F", "4e", 0.1186, 0.736, 0.5026], ["F", "4e", 0.2567, 0.073, 0.8471]], "relaxed_in": "r²SCAN+rVV10", "before_relaxation": {"source": "a guess, made by putting other elements into another crystal's structure, and relaxing or resizing it with learned potentials", "space_group": "P2_1/c", "cell": {"a": 5.163, "b": 7.249, "c": 6.963, "beta": 92.18}, "sites": [["Ge", "2a", 0, 0, 0], ["N", "4e", 0.2263, 0.0347, 0.2303], ["H", "4e", 0.1774, 0.5602, 0.8313], ["H", "4e", 0.2103, 0.1648, 0.2854], ["H", "4e", 0.4151, 0.0117, 0.1978], ["F", "4e", 0.1199, 0.7337, 0.4848], ["F", "4e", 0.2574, 0.0824, 0.8498]]}}, "values": {"formation_energy_eV_per_atom": -1.408, "energy_above_hull_meV_per_atom": 0, "cohesive_energy_eV_per_atom": 3.81, "band_gap_eV": 6.68, "gap_is_direct": true, "least_direct_gap_eV": 6.68, "density_g_per_cm3": 2.6, "volume_Å3_per_atom": 8.97, "magnetic_order": "none", "dimensions_of_bonding": 0, "is_polar": false, "nearest_neighbours_Å": {"N–H": 1.02, "H–F": 1.8, "Ge–F": 1.81}, "neighbours": {"Ge": "4 F (2 at 1.81 and 2 at 1.82 Å) and 2 N at 1.96 Å [GeF₄N₂ octahedron]", "N": "3 H at 1.02 Å and 1 Ge at 1.96 Å", "H1, H2 and H3": "1 N at 1.02 Å, facing 1 F at 1.80 to 1.85 Å (N–H···F 163 to 166°)", "F1": "1 Ge at 1.81 Å", "F2": "2 H at 1.80 and 1.85 Å (bonded to other atoms) and 1 Ge at 1.82 Å"}, "lowest_mixture_of_other_formulas": [{"formula": "NH4Ge(NH3)F5", "space_group": "Pc", "share_of_atoms": 0.769, "formation_energy_eV_per_atom": -1.487, "structure_is_by_analogy": true}, {"formula": "Ge(NH2)2F2", "space_group": "C2/m", "share_of_atoms": 0.231, "formation_energy_eV_per_atom": -1.122, "structure_is_from": "Alexandria"}], "energy_above_that_mixture_meV_per_atom": -5}, "notes_on_the_results": {"notes": ["The strongest bonds, judged by their lengths, form separate GeN₂H₆F₄ groups, and the shortest contact between those is H–F at 1.80 Å. Between atoms other than H it is N–F at 2.81 Å.", "The formation energy is relative to diamond Ge, N₂ molecules, H₂ molecules and F₂ molecules.", "No moments survive from a start with parallel spins.", "The band gap is direct, at Γ."]}, "run_times": {"relaxation_and_ground_state": ["The learned potential PET-MAD, first guess at the structure, which DFT may not use (26 atoms): 8 s on 4 vCPUs (AMD EPYC).", "r²SCAN+rVV10 single point (26 atoms, 40 k-points, spin-polarised): 11 s on 16 vCPUs (Intel Xeon).", "r²SCAN+rVV10 relaxation, 3 runs (26 atoms): from 8 s (40 k-points, 2 steps) to 18 s (168 k-points, 2 steps) on 16 vCPUs (Intel Xeon), summing to 41 s.", "r²SCAN+rVV10 single point with band energies (26 atoms, 40 k-points, bands at 102 k-points): 14 s on 16 vCPUs (Intel Xeon).", "r²SCAN+rVV10 single point with band energies (26 atoms, 40 k-points, bands at 5 k-points): 19 s on 4 vCPUs (Intel Xeon).", "Together these used 19 vCPU-minutes."]}}